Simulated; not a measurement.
{"material": "amorphous SiO₂/largely crystalline HfO₂ with an oxide layer of 50% Sn and 50% W, at 10.9×10¹⁴ cations/cm²", "family": "thinner and thicker dipole layers between amorphous silica and largely crystalline hafnia", "design": {"dopant": "W", "codopant": "Sn", "share": 50, "cations": 12}, "added_cations_1e14_per_cm2": {"Sn": 5.44, "W": 5.44}, "method": "Learned potentials made this structure. NEP89 quenched the two films, and PET-MAD relaxed them, and then, with every mass set to 25 u, melted the middle of the stack at 5000 K, held it at 3200 K for 4.5 ps, cooled it to 1400 K in 9 ps and then to 100 K, and relaxed it. r²SCAN at 500 eV (PAW, Γ point, dipole correction) then relaxed it for up to 12 steps, towards 0.12 eV/Å. Atoms tagged 0 stayed where the potentials put them, and those tagged 2 moved as one body. The undoped stacks' and crystalline oxides' values were calculated beforehand in the DFT code, with the same PAW files. A threshold shift is the vacuum step of a blank, which is the same stack with a layer of HfO₂, less this stack's. The blank's layer has as many cations as this one. What HSE06 adds to the blank is taken from a blank with eight. No cell was tested for whether bonds still join the silica to the hafnia.", "check_against_measurements": "At this dose the method failed its check. With La, Al and Y, mean shifts from the blank were 0.37 V off, where predicting no shift gives 0.29, though the three came out in the measured order. From the stack with no layer, which wasn't the check's zero, they were 0.20 V off. The measured values were interpolated or scaled from other doses, and the other elements and quantities are unchecked at this one. No measured shift was compared for Sn. No measured shift was compared for W.", "limits": "There is no silicon channel, gate metal or fixed charge, and the layer was put at the interface by hand. The potentials have no explicit long-range electrostatics. PET-MAD's energies favour large dipoles more than r²SCAN's do, so it probably exaggerates differences between layers. The slab's free faces can set its gap. The melt's height is fixed by an assumed volume for each oxide, which the added thickness mostly repeats.", "note": "This is one small glass. Its step scatters from glass to glass by 0.6 to 1.2 V, depending on the layer, so only the mean of many is a prediction. A state's shares are as the DFT code divides it among the atoms, and another division would give other shares.", "zero_of_the_shifts": "The blank only adds HfO₂ to HfO₂, which should shift nothing, yet its vacuum step lies 0.41 ± 0.05 V from that of the stack with no layer, for an unknown cause. So the zero of these shifts is unsure by about that much, and those from the blank were mostly more negative than the measured ones.", "threshold_shift_of_all_cells_V": {"mean": -0.424, "standard_error": 0.084, "cells": 115, "mean_from_the_stack_with_no_layer": -0.031}, "r2SCAN": {"vacuum_step_hafnia_less_silica_eV": -1.686, "slab_gap_eV": 0.663, "highest_filled_state_shares": {"O": 0.91, "Si": 0.07, "Hf": 0.0, "W": 0.01, "Sn": 0.0}, "lowest_empty_state_shares": {"O": 0.45, "Si": 0.01, "Hf": 0.03, "W": 0.34, "Sn": 0.18}, "threshold_shift_V": 1.125, "largest_force_left_eV_per_angstrom": 0.111, "dopants": {"Sn": {"effective_coordination_number": 5.15, "oxygen_bond_angstrom": 2.037, "share_of_its_oxygens_on_Si": 0.21, "share_of_its_oxygens_on_Hf": 0.52}, "W": {"effective_coordination_number": 4.57, "oxygen_bond_angstrom": 1.834, "share_of_its_oxygens_on_Si": 0.2, "share_of_its_oxygens_on_Hf": 0.43}}, "Si_O_Si_bridges": 42, "oxygens_on_one_Si": 12, "O_O_bonds": 0}, "structure_from_the_learned_potentials": {"cell_angstrom": [10.5, 10.5, 32.0], "elements": "O O Si Si Si O O O Si O O Si O O Si O Si O Si Si O O O O O Si O Si O O O O Si O Si Si O O Si O O O O Si O O O O O O Si O O Si O O O O O O Si O Si O Si Si O O O Si Si O O O O O O O Hf O O Hf O Hf O Hf Hf O Hf O Hf Hf O O Hf O O O Hf O O O O O O Hf O O Hf O O Hf O O Hf O Hf O Hf O Hf Hf Hf O Hf O Hf O O O Hf O O O O O O O O O Hf O O Hf O W O O W Sn Sn O Sn O Sn O W O O O O O O O W O O O O O O O O O O Sn W O O O O O O Sn W O", "tags": "111000111001100110111010000111100000001000100111101011110011111010111000221111211121221112211211222122211221112111112111122122111212121122111112111111111111111111111111111111111111111111", "positions_angstrom": [[3.424, 0.894, 10.508], [2.08, 9.355, 9.685], [0.119, 7.514, 12.861], [5.177, 0.056, 6.902], [10.236, 8.836, 7.288], [8.065, 0.122, 8.601], [3.426, 3.215, 11.902], [5.271, 10.475, 14.336], [8.0, 10.175, 11.63], [1.141, 4.42, 7.681], [4.697, 5.555, 5.721], [3.584, 3.665, 13.456], [8.959, 0.923, 11.365], [2.021, 5.082, 5.317], [1.091, 3.98, 6.115], [9.667, 8.558, 13.665], [6.652, 9.667, 14.426], [6.965, 6.523, 6.865], [0.899, 8.249, 9.798], [4.723, 4.336, 9.427], [9.717, 6.144, 12.453], [5.476, 10.496, 8.465], [8.459, 6.578, 9.374], [4.266, 1.364, 6.503], [8.49, 2.088, 6.872], [3.159, 6.142, 5.847], [2.283, 10.496, 5.531], [6.726, 10.001, 9.255], [2.26, 4.423, 13.851], [0.889, 1.167, 10.427], [5.231, 5.176, 10.685], [9.384, 10.019, 6.492], [2.674, 8.983, 6.045], [4.204, 9.258, 6.622], [2.622, 1.268, 6.515], [8.585, 3.684, 6.528], [8.774, 4.814, 7.709], [2.877, 6.382, 7.434], [2.141, 0.465, 9.626], [6.706, 0.15, 6.296], [2.934, 7.616, 5.163], [1.292, 8.655, 6.877], [1.932, 10.468, 17.842], [8.154, 0.487, 7.023], [1.854, 2.555, 5.937], [8.572, 8.752, 11.112], [3.108, 4.563, 9.321], [7.728, 10.217, 13.271], [5.001, 2.786, 9.811], [9.471, 7.399, 7.095], [4.306, 2.095, 11.094], [7.084, 4.106, 5.938], [6.657, 7.116, 11.375], [10.462, 1.421, 11.705], [6.869, 8.417, 9.099], [1.246, 7.005, 13.895], [10.009, 3.853, 5.682], [5.543, 4.683, 8.085], [6.627, 2.128, 14.474], [1.21, 6.69, 9.288], [7.683, 7.655, 10.27], [4.255, 7.609, 9.996], [5.271, 1.525, 13.842], [2.164, 1.002, 8.075], [5.078, 6.763, 10.987], [2.068, 5.464, 8.498], [10.346, 3.052, 12.007], [6.63, 10.391, 10.821], [5.349, 1.585, 12.229], [8.352, 6.4, 7.727], [6.032, 5.204, 6.611], [10.206, 9.215, 8.868], [9.358, 3.243, 25.192], [1.852, 10.104, 24.573], [9.613, 1.47, 23.178], [0.709, 9.611, 15.633], [4.915, 9.205, 22.238], [5.462, 0.399, 17.363], [3.295, 8.504, 25.022], [0.1, 2.042, 18.143], [7.794, 4.267, 23.258], [4.25, 4.522, 17.932], [9.937, 8.588, 26.837], [5.952, 3.697, 24.051], [1.883, 1.509, 26.498], [3.064, 1.467, 24.836], [0.077, 6.408, 18.89], [5.011, 5.626, 23.936], [6.235, 2.471, 20.649], [4.112, 3.286, 24.988], [8.67, 1.325, 24.988], [0.386, 10.394, 22.912], [0.001, 8.457, 22.707], [6.794, 4.66, 25.733], [5.892, 10.464, 23.908], [7.123, 0.566, 19.413], [9.749, 6.938, 24.951], [7.196, 7.65, 26.763], [5.92, 6.524, 25.812], [2.054, 7.298, 20.848], [9.863, 10.079, 24.697], [1.488, 3.46, 24.699], [1.964, 8.555, 26.652], [6.697, 1.897, 24.542], [2.635, 4.971, 19.578], [0.609, 6.83, 26.412], [1.706, 6.719, 24.713], [1.762, 1.568, 23.086], [6.215, 7.457, 22.632], [2.688, 3.127, 21.311], [1.875, 4.935, 26.721], [3.176, 1.162, 21.551], [5.317, 3.542, 22.136], [0.202, 4.468, 18.22], [0.201, 0.134, 19.082], [8.278, 3.542, 16.812], [8.703, 5.147, 24.953], [6.73, 0.979, 22.05], [1.093, 3.482, 22.676], [1.578, 1.252, 20.072], [0.987, 6.824, 22.623], [3.006, 5.08, 25.013], [0.495, 3.292, 26.393], [8.688, 6.502, 18.571], [8.365, 8.447, 25.358], [9.879, 1.327, 26.68], [6.915, 6.833, 19.38], [10.243, 5.053, 23.165], [6.876, 8.419, 20.658], [7.362, 10.24, 25.356], [3.926, 4.836, 21.184], [9.899, 5.118, 26.733], [0.239, 4.293, 15.609], [5.38, 8.295, 24.575], [7.409, 6.802, 24.273], [2.458, 5.07, 22.819], [3.925, 6.671, 26.073], [4.291, 10.428, 25.26], [6.898, 8.593, 18.071], [7.482, 9.108, 23.068], [8.822, 4.717, 21.535], [4.337, 1.217, 23.15], [7.251, 6.05, 21.285], [0.671, 10.177, 26.286], [0.085, 3.526, 20.946], [5.218, 6.528, 14.196], [2.788, 4.965, 16.751], [0.368, 0.692, 13.086], [9.982, 3.104, 16.692], [9.744, 10.369, 14.487], [7.8, 10.052, 21.235], [3.734, 9.293, 19.662], [1.8, 5.699, 15.28], [10.22, 6.191, 20.839], [1.463, 3.25, 19.394], [4.626, 6.834, 21.27], [1.546, 8.742, 16.948], [8.423, 4.074, 14.06], [3.22, 8.593, 16.683], [2.199, 9.892, 21.706], [2.864, 7.934, 23.103], [4.955, 4.576, 13.824], [3.822, 6.734, 15.172], [9.833, 1.642, 15.59], [3.433, 8.449, 21.24], [4.491, 6.826, 12.558], [5.49, 3.564, 16.797], [3.059, 2.613, 18.184], [6.636, 5.824, 15.181], [6.228, 8.136, 14.288], [0.562, 8.576, 18.672], [9.742, 10.342, 20.868], [9.024, 10.436, 17.856], [0.944, 6.959, 16.816], [0.614, 8.079, 11.413], [3.731, 0.716, 18.388], [7.185, 10.256, 17.738], [7.905, 3.402, 20.383], [7.63, 10.029, 15.717], [4.593, 1.229, 20.12], [3.918, 2.29, 14.302], [5.404, 6.139, 18.41], [7.896, 4.257, 11.365], [6.742, 3.858, 15.358], [9.151, 4.392, 12.479], [5.063, 3.894, 19.767]]}, "structure_after_r2SCAN": {"cell_angstrom": [10.5, 10.5, 32.0], "elements": "O O Si Si Si O O O Si O O Si O O Si O Si O Si Si O O O O O Si O Si O O O O Si O Si Si O O Si O O O O Si O O O O O O Si O O Si O O O O O O Si O Si O Si Si O O O Si Si O O O O O O O Hf O O Hf O Hf O Hf Hf O Hf O Hf Hf O O Hf O O O Hf O O O O O O Hf O O Hf O O Hf O O Hf O Hf O Hf O Hf Hf Hf O Hf O Hf O O O Hf O O O O O O O O O Hf O O Hf O W O O W Sn Sn O Sn O Sn O W O O O O O O O W O O O O O O O O O O Sn W O O O O O O Sn W O", "tags": "111000111001100110111010000111100000001000100111101011110011111010111000221111211121221112211211222122211221112111112111122122111212121122111112111111111111111111111111111111111111111111", "positions_angstrom": [[3.461, 0.836, 10.487], [2.09, 9.334, 9.654], [0.175, 7.48, 12.844], [5.177, 0.056, 6.902], [10.236, 8.836, 7.288], [8.065, 0.122, 8.601], [3.452, 3.169, 11.846], [5.236, 10.386, 14.215], [8.021, 10.13, 11.61], [1.141, 4.42, 7.681], [4.697, 5.555, 5.721], [3.63, 3.613, 13.393], [9.01, 0.86, 11.385], [2.021, 5.082, 5.317], [1.091, 3.98, 6.115], [9.694, 8.529, 13.606], [6.627, 9.606, 14.373], [6.965, 6.523, 6.865], [0.908, 8.236, 9.78], [4.721, 4.32, 9.414], [9.8, 6.093, 12.456], [5.476, 10.496, 8.465], [8.442, 6.572, 9.37], [4.266, 1.364, 6.503], [8.49, 2.088, 6.872], [3.159, 6.142, 5.847], [2.283, 10.496, 5.531], [6.726, 9.993, 9.246], [2.315, 4.408, 13.752], [0.932, 1.154, 10.416], [5.242, 5.108, 10.703], [9.384, 10.019, 6.492], [2.674, 8.983, 6.045], [4.204, 9.258, 6.622], [2.622, 1.268, 6.515], [8.585, 3.684, 6.528], [8.774, 4.814, 7.709], [2.877, 6.382, 7.434], [2.169, 0.438, 9.607], [6.706, 0.15, 6.296], [2.934, 7.616, 5.163], [1.292, 8.655, 6.877], [1.86, 10.277, 17.845], [8.154, 0.487, 7.023], [1.854, 2.555, 5.937], [8.562, 8.696, 11.108], [3.109, 4.553, 9.311], [7.75, 10.159, 13.261], [5.004, 2.756, 9.749], [9.471, 7.399, 7.095], [4.334, 2.056, 11.035], [7.084, 4.106, 5.938], [6.623, 7.079, 11.369], [10.506, 1.397, 11.683], [6.836, 8.407, 9.101], [1.276, 7.004, 13.933], [10.009, 3.853, 5.682], [5.543, 4.683, 8.085], [6.628, 2.003, 14.448], [1.186, 6.674, 9.279], [7.641, 7.628, 10.264], [4.181, 7.524, 10.04], [5.27, 1.45, 13.775], [2.164, 1.002, 8.075], [5.039, 6.695, 10.995], [2.068, 5.464, 8.498], [10.351, 3.027, 11.968], [6.656, 10.38, 10.815], [5.39, 1.578, 12.172], [8.352, 6.4, 7.727], [6.032, 5.204, 6.611], [10.206, 9.215, 8.868], [9.278, 2.955, 25.098], [1.772, 9.815, 24.48], [9.527, 1.185, 23.079], [0.597, 9.505, 15.645], [4.823, 8.936, 22.144], [5.387, 0.188, 17.308], [3.215, 8.216, 24.928], [0.057, 1.882, 18.058], [7.708, 3.988, 23.161], [4.232, 4.287, 17.862], [9.857, 8.299, 26.743], [5.877, 3.396, 23.976], [1.803, 1.22, 26.404], [2.984, 1.179, 24.742], [0.1, 6.257, 18.886], [4.923, 5.329, 23.836], [6.189, 2.203, 20.543], [4.032, 2.997, 24.894], [8.589, 1.036, 24.894], [0.306, 10.112, 22.818], [-0.071, 8.177, 22.627], [6.713, 4.372, 25.639], [5.806, 10.187, 23.824], [7.044, 0.343, 19.367], [9.669, 6.649, 24.857], [7.115, 7.362, 26.67], [5.84, 6.236, 25.718], [1.943, 7.049, 20.708], [9.783, 9.79, 24.603], [1.408, 3.171, 24.605], [1.884, 8.267, 26.558], [6.617, 1.608, 24.468], [2.6, 4.701, 19.518], [0.529, 6.542, 26.318], [1.626, 6.431, 24.62], [1.677, 1.283, 23.0], [6.133, 7.18, 22.536], [2.646, 2.856, 21.271], [1.795, 4.646, 26.628], [3.1, 0.889, 21.472], [5.261, 3.242, 22.057], [0.18, 4.311, 18.126], [0.098, -0.05, 19.026], [8.275, 3.507, 16.708], [8.622, 4.859, 24.859], [6.647, 0.721, 21.984], [1.02, 3.197, 22.586], [1.466, 1.053, 20.046], [0.894, 6.535, 22.534], [2.926, 4.792, 24.919], [0.415, 3.004, 26.299], [8.72, 6.338, 18.531], [8.285, 8.158, 25.264], [9.799, 1.039, 26.586], [6.898, 6.631, 19.257], [10.16, 4.762, 23.097], [6.774, 8.173, 20.564], [7.282, 9.952, 25.262], [3.893, 4.535, 21.145], [9.819, 4.83, 26.639], [0.232, 4.184, 15.508], [5.299, 8.007, 24.481], [7.323, 6.524, 24.177], [2.37, 4.805, 22.724], [3.845, 6.382, 25.98], [4.21, 10.14, 25.166], [6.863, 8.381, 17.966], [7.396, 8.828, 22.962], [8.739, 4.456, 21.451], [4.254, 0.948, 23.076], [7.196, 5.81, 21.173], [0.591, 9.889, 26.192], [0.026, 3.305, 20.85], [5.244, 6.463, 14.208], [2.785, 4.74, 16.659], [0.441, 0.702, 13.078], [9.965, 3.03, 16.628], [9.769, 10.34, 14.398], [7.701, 9.799, 21.154], [3.654, 9.013, 19.57], [1.813, 5.587, 15.23], [10.146, 5.946, 20.804], [1.411, 3.022, 19.298], [4.533, 6.556, 21.196], [1.507, 8.6, 16.876], [8.348, 4.011, 13.911], [3.18, 8.562, 16.539], [2.125, 9.622, 21.612], [2.778, 7.646, 22.994], [5.021, 4.481, 13.811], [3.86, 6.615, 15.213], [9.764, 1.556, 15.531], [3.349, 8.16, 21.147], [4.481, 6.708, 12.592], [5.513, 3.372, 16.739], [3.023, 2.356, 18.107], [6.643, 5.738, 15.211], [6.251, 8.062, 14.252], [0.499, 8.407, 18.604], [9.642, 10.071, 20.794], [8.951, 10.256, 17.814], [0.997, 6.792, 16.806], [0.652, 8.066, 11.405], [3.678, 0.466, 18.324], [7.125, 10.059, 17.654], [7.857, 3.141, 20.282], [7.537, 9.951, 15.701], [4.519, 0.972, 20.049], [3.924, 2.228, 14.237], [5.369, 5.904, 18.347], [7.95, 4.299, 11.208], [6.708, 3.767, 15.266], [9.156, 4.372, 12.38], [5.02, 3.628, 19.693]]}, "run_times": ["melt and quench of 2 cells with the learned potential PET-MAD, 64 runs (186 atoms): 2,515 to 9,291 s each on 4 vCPUs (AMD EPYC, Intel Xeon).", "r²SCAN relaxation, 127 runs (186 atoms): 167 to 864 s each on 16 vCPUs (AMD EPYC, Intel Xeon).", "HSE06 single point, 4 runs (186 atoms): 613 to 890 s each on 16 vCPUs (AMD EPYC)."]}